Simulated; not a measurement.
{"formula": "Ca2MgSn8", "space_group": "P4/mmm", "property": "relaxed structure and formation energy", "method": {"name": "r²SCAN", "program": "dft", "known_error": "On alloys and other crystals with few anions or none in our tests, it missed measured formation enthalpies by 0.05 eV per atom and volumes by 1.5% on average. Its competing phases and elements may have used any of our builds. Put on one zero, their energies agreed within 0.13 meV per atom in nine of ten, but about one magnetic run in fifty ended in another state."}, "notes": ["A learned potential took the relaxation's first steps, and DFT finished it. No distortion of lower symmetry was looked for, except any that an order of spins or orbitals brings, so the crystal may be unstable against one.", "The values with spin–orbit coupling rest on a further run, with no atom moved. All the others leave it out.", "The hull is built from a list of measured and predicted phases of these elements, in the same method. Most of those were relaxed by a learned potential and then loosely by DFT, which in a few left the potential's cell as it was.", "The states at the Fermi level are averaged over about 0.1 eV.", "A label such as Sn1 counts that element's sites, in the structure's order.", "The formation energy is relative to fcc Ca, hcp Mg and grey Sn.", "Our list of phases has no other structure of this formula, so none was compared.", "r²SCAN puts grey tin, the reference for Sn, about 0.1 eV per atom too far below white tin, the metal (against the real difference in Mehl et al., arXiv:2010.07168). So a metal's formation energy can be about 0.1 eV too high for each Sn atom, as our fit to measured intermetallics also finds, with a wide scatter. That changes its energy above the hull only where elemental Sn is a competing phase."], "structure": {"cell": {"a": 4.62, "c": 13.925}, "sites": [["Ca", "2g", 0, 0, 0.3272], ["Mg", "1a", 0, 0, 0], ["Sn", "2e", 0, 0.5, 0.5], ["Sn", "2h", 0.5, 0.5, 0.3151], ["Sn", "4i", 0, 0.5, 0.1438]], "relaxed_in": "r²SCAN", "before_relaxation": {"source": "a calculated one from the Alexandria database", "space_group": "P4/mmm", "cell": {"a": 4.772, "c": 13.239}, "sites": [["Ca", "2g", 0, 0, 0.3225], ["Mg", "1a", 0, 0, 0], ["Sn", "2e", 0, 0.5, 0.5], ["Sn", "2h", 0.5, 0.5, 0.3165], ["Sn", "4i", 0, 0.5, 0.1381]]}}, "values": {"formation_energy_eV_per_atom": -0.229, "energy_above_hull_meV_per_atom": 105, "cohesive_energy_eV_per_atom": 3.13, "band_gap_eV": 0.0, "states_at_fermi_level_per_eV_per_atom": 0.41, "unenhanced_sommerfeld_coefficient_mJ_per_K2_per_mol_of_atoms": 0.98, "density_g_per_cm3": 5.89, "volume_Å3_per_atom": 27.02, "magnetic_order": "none", "formation_energy_with_spin_orbit_eV_per_atom": -0.228, "band_gap_with_spin_orbit_eV": 0.0, "states_at_fermi_level_with_spin_orbit_per_eV_per_atom": 0.42, "dimensions_of_bonding": 3, "is_polar": false, "nearest_neighbours_Å": {"Mg–Sn": 3.06, "Ca–Sn": 3.27, "Sn–Sn": 3.27}, "neighbours": {"Ca": "12 Sn (4 at 3.27, 4 at 3.34 and 4 at 3.44 Å) [cuboctahedron]", "Mg": "8 Sn at 3.06 Å [cube]", "Sn1": "8 Sn (4 at 3.27 and 4 at 3.46 Å) and 4 Ca at 3.34 Å", "Sn2": "4 Ca at 3.27 Å and 8 Sn (4 at 3.32 and 4 at 3.46 Å) [cuboctahedron]", "Sn3": "2 Mg at 3.06 Å, 6 Sn (4 at 3.27 and 2 at 3.32 Å) and 2 Ca at 3.44 Å"}, "lowest_mixture_of_other_formulas": [{"formula": "CaSn2", "space_group": "R-3m", "share_of_atoms": 0.545, "formation_energy_eV_per_atom": -0.548, "structure_is_by_analogy": true}, {"formula": "Sn", "share_of_atoms": 0.318}, {"formula": "Mg2Sn", "space_group": "Fm-3m", "share_of_atoms": 0.136, "formation_energy_eV_per_atom": -0.26, "structure_is_from": "the Materials Project"}], "energy_above_that_mixture_meV_per_atom": 105}, "notes_on_the_results": {"notes": ["No moments survive from a start with parallel spins."]}, "run_times": {"relaxation_and_ground_state": ["The learned potential PET-MAD, first guess at the structure, which DFT may not use (11 atoms): 20 s on 4 vCPUs (AMD EPYC).", "r²SCAN single point, 4 runs (11 atoms): from 11 s (128 k-points, light settings) to 19 s (128 k-points, spin-polarised, light settings) on 4 vCPUs (AMD EPYC), summing to 62 s.", "r²SCAN relaxation, 2 runs (11 atoms): 9 s (128 k-points, 4 steps) and 14 s (288 k-points, 6 steps) on 16 vCPUs (AMD EPYC).", "r²SCAN single point with band energies (11 atoms, 144 k-points, bands at 102 k-points): 12 s on 16 vCPUs (AMD EPYC).", "r²SCAN single point with density of states (11 atoms, 147 k-points, 1,176-point k-mesh for the density of states): 10 s on 16 vCPUs (AMD EPYC).", "r²SCAN+SOC single point with density of states (11 atoms, 147 k-points, 1,176-point k-mesh for the density of states): 40 s on 16 vCPUs (AMD EPYC).", "Together these used 28 vCPU-minutes."]}}